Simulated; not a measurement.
{"subject": "Diffusion of one Cu adatom on Ru(0001) with Si in a quarter of its top layer", "series": ["Adatoms on Ru(0001) with Si in a quarter of its top layer, in which the adatom changes", "Cu adatoms on Ru(0001), with a solute in a quarter of its top layer, in which the solute changes"], "substrate": "The cell has Ru₆₀Si₄ and one adatom, in 10.76 × 10.76 Å at 60°, and is 21.9 Å high. It was cut from the hcp crystal (a = 2.691 Å in PBEsol, and r²SCAN+rVV10's c/a of 1.577), with close-packed rows along x, and its lowest 32 atoms are held. The added element's arrangement is a chosen model, p(2×2), and wasn't compared with others, such as mixed, clustered or misfitted ones. The clean slab was relaxed in each semilocal method, also from one random shake, which found nothing lower by over 0.02 eV. No other reconstruction was tried, whatever the real face does.", "method": {"PBEsol": "Plane-wave PAW in the DFT code, with a cutoff of 420 eV (the middle of a smooth one), 3 × 3 k-points centred on Γ, Gaussian smearing of 0.15 eV extrapolated to zero, and a dipole correction. Sites and saddles were run without spin, unless a test of each found a lower magnetic state. Each site and saddle is converged to 0.03 eV/Å on DFT's own forces, and each saddle's DFT curvature along its path is negative or nearly zero, unless a doubt says otherwise. Forces had an SCF tolerance of 1e-6 eV an atom, which is looser than the default. Each energy had the default, and the program's search for lower electronic states. In a magnetic slab that search keeps the order of the slab's moments.", "r²SCAN+rVV10": "Converged in the same way at its own lattice constant (+0.2%), with a cutoff of 450 eV. Its points began at PBEsol's, and it had no search of its own for other sites or paths.", "RPBE": "Converged in the same way at its own lattice constant (+1.6%), with a cutoff of 420 eV. Its points began at PBEsol's, and it had no search of its own for other sites or paths.", "search": "The learned potential PET-MAD-S v1.6.0 and then PET-OMAD-S v1.0.0, corrected to this case's 16 PBEsol points, proposed the structures. From 9 unlike places it found 3 sites and traced 4 paths between sites, and 6 exchanges with one surface atom, of which DFT followed the lowest if it came within about 0.6 eV of the hops. Every energy here is DFT's, but which sites a saddle joins, and the stability of each point in other directions, rest on that corrected potential. An exchange that DFT didn't follow can still end far below the adatom's lowest site.", "left_out": "The energies have no zero-point or thermal part, and no spin–orbit coupling. The cell is neutral, and the surface has no defects but those named."}, "known_errors": ["No measurement on a strained, capped, alloyed or partly covered metal was compared. Against 87 measured barriers on flat faces, mostly of metals, r²SCAN+rVV10's median error is 26% (0.08 eV), more often too high than too low, which misses our mark of 20%. Between cases that share an adatom or a substrate and differ by over 0.1 eV, it has the right order in 169 of 186 pairs, with a mean error of 47% of the mean difference. The measurements have errors too, and those of different laboratories sometimes differ severalfold. On the 67 that all three have, the median errors are 25% in r²SCAN+rVV10, 26% in PBEsol and 19% in RPBE.", "Against 26 measured adsorption energies of metal atoms, nearly all on metals, r²SCAN+rVV10's median error is 26% (0.53 eV; always guessing the measured median gives 15%), and it binds too strongly in 21. That misses our mark of 10%.", "A harder search from other starts, begun on another potential, was made for 24 random cases of this sort. It changed none of 31 barriers by over 0.03 eV, and 2 more had a value in only one of the searches. Rearranged structures are only met by chance, and it met one over 0.1 eV below the usual search's lowest in 1 of those cases. In one its lowest site was 1.6 eV (20%) higher.", "In 15 random cases on flat metals, two more layers with a finer k-mesh and more vacuum changed barriers by a mean of 0.01 eV (2% of their mean size) and at most 0.03 eV, and adsorption energies by a mean of 0.04 eV (1% or less of their mean size) and at most 0.14 eV. In 1 case the larger cell gave no barrier. In one more the two cells' lowest sites were unlike structures, 2.8 eV apart.", "In 11 random cases on flat metals, a wider cell changed barriers by a mean of 0.01 eV (3% of their mean size) and at most 0.07 eV, and adsorption energies by a mean of 0.04 eV (1% of their mean size) and at most 0.11 eV. In one more the two cells' lowest sites were unlike structures, 1.1 eV apart."], "meanings": "An adsorption energy is from the clean slab and the free atom, and is negative where the atom binds. A barrier for hopping is the highest saddle on the lowest route that was found from the adatom's lowest site to a copy of it, less that site's energy. A structure counts as rearranged, and not as a site, if an atom of the slab has left its place, or if the adatom lies over 2 Å below where it would touch the slab from above (by covalent radii).", "doubts": ["Some of these results are doubtful; see the notes after them."], "energies_eV": {"barrier for hopping, in the easiest direction": {"PBEsol": 0.197, "r²SCAN+rVV10": 0.173, "RPBE": 0.153}, "adsorption energy": {"PBEsol": -3.407, "r²SCAN+rVV10": -3.349, "RPBE": -2.607}}, "agreement_between_methods": ["The barrier for hopping spans 0.044 eV among these 3 methods, or 25% of their mean size.", "The adsorption energy spans 0.800 eV among these 3 methods, or 26% of their mean size.", "They agree on the sign of each energy that more than one of them gives."], "rates_per_second": {"about": "At 25, 100, 250 and 400 °C, for crossing one copy of that saddle from the site that its barrier counts from, by transition-state theory with no tunnelling or recrossing. Every method takes PBEsol's prefactors, which treat the adatom alone, on a held slab, as a quantum harmonic oscillator. The prefactors haven't been checked against measurements, and an error of 0.1 eV in a barrier changes a rate 49-fold at 25 °C and 5.6-fold at 400 °C.", "hopping, in the easiest direction": {"prefactor": "2.1e12, 2.1e12, 2.1e12, 2.1e12 (from vibrations of 1.8, 4.1 and 5.6 THz at the site, and 3.4 and 5.7 THz across the saddle)", "note": "The barrier is under 3 kT from 400 °C in r²SCAN+rVV10 and RPBE. The motion is then no longer by separate hops, and the rate is only a scale.", "PBEsol": "9.8e8, 4.6e9, 2.6e10, 7.0e10", "r²SCAN+rVV10": "2.5e9, 9.6e9, 4.5e10, 1.1e11", "RPBE": "5.4e9, 1.8e10, 7.0e10, 1.5e11", "fastest_over_slowest": "5.5, 3.9, 2.7, 2.1"}}, "routes_in_PBEsol": {"barrier for hopping, in the easiest direction": "Routes of this height span the whole plane. On the corrected potential one of them has 3 moves, of 1.5, 2.0 and 2.1 Å, and advances by (2.7, 4.7) Å."}, "sites_and_saddles_in_PBEsol": {"lowest site": {"place": "0.3 Å from a bridge", "nearest_neighbours_A": "1 Si at 2.26, 1 Ru at 2.44, 1 Ru at 2.61, 1 Ru at 2.90", "height_over_the_clean_slab's_outermost_atom_A": 1.68, "most_displaced_atom_of_the_slab": "Si, by 0.27 Å", "adatom's_Bader_charge_e": -0.07, "adatom's_Hirshfeld_moment_muB": 0.0, "change_in_the_work_function_eV": -0.2, "atoms_around_the_adatom_A": "Cu 0.00 0.00 0.00; Si -1.43 -0.27 -1.72; Ru 1.73 -0.23 -1.70; Ru 0.15 2.00 -1.68; Ru 0.14 -2.38 -1.66; Ru -2.54 2.21 -1.68; Ru 0.19 0.55 -3.76; Ru 2.87 2.21 -1.69; Ru -2.57 -2.66 -1.69"}, "saddle of the hop": {"energy_over_the_lowest_site_eV": 0.197, "place": "a bridge", "nearest_neighbours_A": "2 Ru at 2.43", "height_over_the_clean_slab's_outermost_atom_A": 1.94, "most_displaced_atom_of_the_slab": "Ru, by 0.11 Å", "adatom's_Bader_charge_e": 0.06, "adatom's_Hirshfeld_moment_muB": 0.0, "change_in_the_work_function_eV": -0.31, "adatom's_rough_share_of_the_motion_along_the_path": 0.97, "atoms_around_the_adatom_A": "Cu 0.00 0.00 0.00; Ru -0.55 1.34 -1.95; Ru 0.90 -1.13 -1.95; Si -1.80 -1.02 -1.91; Ru 2.12 1.25 -1.94; Ru -0.57 -3.41 -1.96; Ru -3.26 1.25 -1.96; Ru -0.53 -0.30 -4.02; Si 3.58 -1.03 -1.94"}, "other site 1": {"energy_over_the_lowest_site_eV": 0.038, "place": "an fcc hollow (above no atom of the second layer)", "nearest_neighbours_A": "3 Ru at 2.52", "height_over_the_clean_slab's_outermost_atom_A": 1.97, "most_displaced_atom_of_the_slab": "Ru, by 0.03 Å", "adatom's_Bader_charge_e": 0.05, "adatom's_Hirshfeld_moment_muB": 0.0, "change_in_the_work_function_eV": -0.33, "atoms_around_the_adatom_A": "Cu 0.00 0.00 0.00; Ru 1.36 0.79 -1.97; Ru -1.37 0.79 -1.97; Ru 0.00 -1.58 -1.97; Si 2.69 -1.55 -1.97; Si 0.00 3.11 -1.97; Si -2.69 -1.55 -1.97"}}, "clean_surface": {"work_function_eV": {"PBEsol": 4.9, "r²SCAN+rVV10": 4.89, "RPBE": 4.62}, "top_layer's_d_band_centre_from_the_Fermi_level_eV": {"PBEsol": {"Ru": -1.42}}, "largest_Hirshfeld_moment_of_an_atom_muB": {"PBEsol": 0.0, "r²SCAN+rVV10": 0.56, "RPBE": 0.0}}, "free_atom": {"moment_muB": {"PBEsol": 1.0, "r²SCAN+rVV10": 1.0, "RPBE": 1.0}}, "notes_on_the_results": {"doubts": ["The clean slab is magnetic in r²SCAN+rVV10 (up to 0.56 μB on an atom), but not in PBEsol and RPBE. That magnetism may be an error of the functional, which its values then carry."]}, "run_times": ["r²SCAN+rVV10 relaxation of a bulk metal in the DFT code (2 atoms): 12 s on 8 vCPUs (AMD EPYC).", "r²SCAN+rVV10 relaxation of a clean slab (64 atoms): 880 s on 16 vCPUs (AMD EPYC).", "PBEsol relaxation of a bulk metal in the DFT code (2 atoms): 8 s on 8 vCPUs (AMD EPYC).", "PBEsol relaxation of a clean slab, 2 runs (64 atoms): 75 to 176 s each on 16 vCPUs (AMD EPYC).", "search for sites and paths on the learned potential PET-MAD-S v1.6.0 (65 atoms): 347 s on 8 vCPUs (Intel Xeon).", "PBEsol single points that steer the search in the DFT code, 2 runs (65 atoms): 62 to 118 s each on 16 vCPUs (AMD EPYC, Intel Xeon).", "search for sites and paths on the learned potential PET-OMAD-S v1.0.0, corrected to the DFT points so far, 2 runs (65 atoms): 105 to 232 s each on 8 vCPUs (AMD EPYC, Intel Xeon).", "PBEsol points that settle a minimum, and its search for lower states, in the DFT code, 2 runs (65 atoms): 221 to 245 s each on 16 vCPUs (AMD EPYC).", "PBEsol points that settle a saddle, and its search for lower states, in the DFT code, 2 runs (65 atoms): 270 to 336 s each on 16 vCPUs (Intel Xeon).", "PBEsol single point of a clean slab, with the search for lower states, in the DFT code (64 atoms): 198 s on 16 vCPUs (AMD EPYC).", "PBEsol states of a free atom in the DFT code (1 atoms): 11 s on 8 vCPUs (AMD EPYC).", "PBEsol single points for the adatom's vibrations in the DFT code, 2 runs (65 atoms): 129 to 134 s each on 16 vCPUs (AMD EPYC).", "r²SCAN+rVV10 single point of a clean slab, with the search for lower states, in the DFT code (64 atoms): 268 s on 16 vCPUs (AMD EPYC).", "r²SCAN+rVV10 states of a free atom in the DFT code (1 atoms): 31 s on 8 vCPUs (AMD EPYC).", "r²SCAN+rVV10 points that settle a minimum, and its search for lower states, in the DFT code, 2 runs (65 atoms): 390 to 589 s each on 16 vCPUs (AMD EPYC, Intel Xeon).", "r²SCAN+rVV10 points that settle a saddle, and its search for lower states, in the DFT code, 2 runs (65 atoms): 395 to 1,005 s each on 16 vCPUs (AMD EPYC, Intel Xeon).", "RPBE relaxation of a bulk metal in the DFT code (2 atoms): 8 s on 8 vCPUs (AMD EPYC).", "RPBE relaxation of a clean slab, 2 runs (64 atoms): 92 to 274 s each on 16 vCPUs (AMD EPYC).", "RPBE single point of a clean slab, with the search for lower states, in the DFT code (64 atoms): 219 s on 16 vCPUs (AMD EPYC).", "RPBE states of a free atom in the DFT code (1 atoms): 11 s on 8 vCPUs (AMD EPYC).", "RPBE points that settle a minimum, and its search for lower states, in the DFT code, 2 runs (65 atoms): 225 to 273 s each on 16 vCPUs (AMD EPYC, Intel Xeon).", "RPBE points that settle a saddle, and its search for lower states, in the DFT code, 2 runs (65 atoms): 243 s each on 16 vCPUs (AMD EPYC)."]}